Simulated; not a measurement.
{"what": "The passage of one Nb atom through monolayer 1H-MoTe₂ with O in place of one Te of the upper face.", "series": ["Metals through monolayer 1H-MoTe₂ with O in place of one Te of the upper face (the metal changes)", "Nb through openings in monolayer 1H-MoTe₂ (the opening changes)", "Nb through sheets with O in place of one chalcogen of the upper face (the sheet changes)"], "method": "Plane-wave PAW DFT in our DFT code, with a smooth cutoff about 540 eV, Gaussian smearing of 0.01 eV, a dipole correction and a search for lower electronic states at each minimum and top. Structures, and every value that names no other method, are from r²SCAN+rVV10 on Γ alone, at its own lattice constant. The values of HSE06+rVV10, rev-vdW-DF2, RPBE are single points at those structures, and not their own minima or saddles. HSE06's rVV10 has our DFT code's own fitted damping. RPBE has no dispersion. Each value under energies includes the change that r²SCAN+rVV10 gave on a Γ-centred 3×3 k-mesh. The periodic cell is neutral, with one guest, and the sheet free-standing, with no substrate, metal film or field. Energies are static, with no zero-point or thermal terms, and with collinear spin and no spin–orbit coupling.", "search": "The learned potential PET-MAD-S 1.6 proposed the structures: it dropped the atom on up to ten spots of each face (or of one, where they're alike) and put it at 16 random places in the sheet, all within 2.6 Å of the defect's middle, and relaxed 14 ways through, of which 1 had its minima relaxed in DFT. The minima and tops given here were then relaxed in r²SCAN+rVV10, with every atom free and the cell fixed, the tops by a climbing elastic band. The atom was also dropped into the widest channel, and straight over the potential's best landing, in r²SCAN+rVV10 itself. The path is the lowest over all those hops, which may be joined through copies by symmetry. Hops that looked far lower than the highest weren't climbed. No path was tried on which the atom stays behind in place of one of the sheet's, so a lower route may exist.", "lab_check": "The barriers are unchecked, as we found no measured one for a metal's passage through a known opening. Against related measurements, mostly on supported sheets or bulk crystals, r²SCAN+rVV10 missed two of our marks. Taking a top under the free atom's energy plus 0.3 eV as passable, it gave 4 of 5 reported outcomes (3 of them inferred with DFT's help), but not the only one that was blocked, Au at bilayer silica. For K on graphene it gave a binding 46% (0.46 eV) stronger, and a height just over 7% lower, than those on graphite, against marks of 25% and 7%. It met our marks on 6 bond lengths in graphene's holes (1.2% off on average; 4 are EXAFS fits of N-doped carbon powders) and on adatoms' sites and magnetism (5 of 6 right, but not Co's site).", "known_errors": "The search can miss a lower path or minimum. A second one, with other random starts and twice the effort, moved 5 of 58 random cases' barriers by over 0.1 eV: one down by 0.4 eV (53%), and four up by 8 to 14%. Another learned potential led DFT to a barrier over 0.1 eV lower in 2 of 27 (by 4 to 5%), and to such a deeper minimum in 1 of 28 (by 7% of its binding). Cells about twice as large moved 10 barriers by 0.05 eV on average (1.5% of their mean, but 45% of the smallest), and their binding energies by up to 7%, though the cases that depend most on the k-mesh weren't among them. In 4 cases VASP, on the same structures, differed by up to 0.02 eV in the barrier (at most 8%) and up to 0.13 eV in the binding energy (29% of that one).", "definitions": "A minimum counts if the guest has pulled none of the sheet's atoms from its place and lies within 3.4 Å of the defect's axis, or else only where no other was found. A landing is the lowest such one that an atom dropped from that side relaxed into, which can lie within the sheet, or at which the proposed paths stopped at over 2.3 Å from the middle on that side, if the way from there has the same top. A barrier is the path's top over that landing, so it leaves out the energy to get away again afterwards. The binding energy is the free atom's and the empty sheet's, less that of the deepest minimum that counts, which needn't lie on the path. A height is over the sheet's middle plane, as that lies about the atom. The solid metal is bcc Nb.", "doubts": ["Some of these results are doubtful; see the notes after them."], "empty_sheet": {"cell": "Mo21O1Te41", "unstrained_lattice_constant_A": 3.54, "faces_are_alike": false, "widest_straight_channel_radius_to_the_nuclei_A": 1.92, "cell_moment_muB": {"r²SCAN+rVV10": 0.0, "HSE06+rVV10": 0.0, "rev-vdW-DF2": 0.0, "RPBE": 0.0}, "highest_filled_and_lowest_empty_level_from_the_upper_vacuum_eV": {"r²SCAN+rVV10": [-5.13, -4.0], "HSE06+rVV10": [-5.37, -3.89]}, "about": "This is the lowest form that was found from starts near the plain cut. One whose atoms have hopped to other sites could be lower.", "largest_move_as_the_opening_relaxed_A": 0.35}, "free_atom_moment_muB": {"r²SCAN+rVV10": 5.0, "HSE06+rVV10": 5.0, "rev-vdW-DF2": 5.0, "RPBE": 5.0}, "outcome": "A trap lies on the path, out of which the atom has to climb about 4.1 eV in r²SCAN+rVV10, more than the barrier from above. On the way from below the atom meets a trap, out of which it has to climb about 2.2 eV in r²SCAN+rVV10, more than the barrier from that side. In r²SCAN+rVV10 the cell's moment is 3 μB at the upper landing and 5 at the top, so the barrier assumes that the spin changes freely on the way. In its deepest minimum the guest has opened a bond of the sheet, and pushed one Mo 1.6 Å from its site. That minimum still counts, as each atom keeps at least half of its bonds.", "energies": {"barrier_from_above_eV": {"r²SCAN+rVV10": 1.91, "HSE06+rVV10": 1.84, "rev-vdW-DF2": 1.99, "RPBE": 1.78}, "barrier_from_below_eV": {"r²SCAN+rVV10": 0.51, "HSE06+rVV10": 0.27, "rev-vdW-DF2": 0.35, "RPBE": 0.58}, "binding_energy_eV": {"r²SCAN+rVV10": 5.33, "HSE06+rVV10": 6.06, "rev-vdW-DF2": 5.68, "RPBE": 4.5}, "top_over_the_free_atom_eV": {"r²SCAN+rVV10": -1.31, "HSE06+rVV10": -1.64, "rev-vdW-DF2": -1.59, "RPBE": -0.78}, "top_over_the_deepest_minimum_eV": {"r²SCAN+rVV10": 4.03, "HSE06+rVV10": 4.41, "rev-vdW-DF2": 4.1, "RPBE": 3.73}, "deepest_minimum_over_the_solid_metal_eV": {"r²SCAN+rVV10": 1.43}, "top_over_the_solid_metal_eV": {"r²SCAN+rVV10": 5.46}, "deepest_minimum_over_an_adatom_on_the_perfect_sheet_eV": {"r²SCAN+rVV10": -3.17, "HSE06+rVV10": -3.75, "rev-vdW-DF2": -3.29, "RPBE": -2.8}, "top_over_an_adatom_on_the_perfect_sheet_eV": {"r²SCAN+rVV10": 0.86, "HSE06+rVV10": 0.66, "rev-vdW-DF2": 0.81, "RPBE": 0.92}}, "agreement": {"barrier_from_above": "The 4 functionals span 0.21 eV (11% of r²SCAN+rVV10's value), and agree on the sign.", "binding_energy": "The 4 functionals span 1.56 eV (29% of r²SCAN+rVV10's value), and agree on the sign.", "top_over_the_free_atom": "The 4 functionals span 0.86 eV (66% of r²SCAN+rVV10's value), and agree on the sign."}, "landing_from_above": {"height_A": 2.5, "nearest_neighbours_A": {"O": [2.0], "Mo": [2.64, 3.19], "Te": [2.69, 2.92, 3.01]}, "guest_hirshfeld_moment_muB": 1.7, "guest_bader_charge_e": 1.07, "largest_move_of_a_sheet_atom_A": 0.34, "cell_moment_muB": {"r²SCAN+rVV10": 3.0, "HSE06+rVV10": 3.0, "rev-vdW-DF2": 3.0, "RPBE": 3.0}, "highest_filled_and_lowest_empty_level_from_the_upper_vacuum_eV": {"r²SCAN+rVV10": [-4.18, -3.81], "HSE06+rVV10": [-4.51, -3.68]}}, "landing_from_below": {"height_A": -3.74, "nearest_neighbours_A": {"Te": [2.73, 2.88, 2.9]}, "guest_hirshfeld_moment_muB": 3.45, "guest_bader_charge_e": 0.58, "largest_move_of_a_sheet_atom_A": 0.11, "cell_moment_muB": {"r²SCAN+rVV10": 5.0, "HSE06+rVV10": 5.0, "rev-vdW-DF2": 5.0, "RPBE": 5.0}, "highest_filled_and_lowest_empty_level_from_the_upper_vacuum_eV": {"r²SCAN+rVV10": [-4.41, -4.04], "HSE06+rVV10": [-4.63, -3.96]}}, "deepest_minimum": {"height_A": 0.05, "nearest_neighbours_A": {"O": [2.22], "Mo": [2.6, 2.7, 2.74], "Te": [2.72, 2.76, 2.87, 2.93, 2.95]}, "guest_hirshfeld_moment_muB": 0.13, "guest_bader_charge_e": 1.23, "sheet_bonds_opened": ["Mo–Te from 2.76 to 4.40 Å", "Mo–Te from 2.73 to 4.30 Å"], "sheet_bonds_made": ["Mo–Te from 4.30 to 2.84 Å", "Mo–Te from 4.33 to 2.80 Å", "Mo–Mo from 3.53 to 2.63 Å"], "largest_move_of_a_sheet_atom_A": 1.58, "cell_moment_muB": {"r²SCAN+rVV10": 1.0, "HSE06+rVV10": 1.0, "rev-vdW-DF2": 1.0, "RPBE": 1.0}, "highest_filled_and_lowest_empty_level_from_the_upper_vacuum_eV": {"r²SCAN+rVV10": [-4.79, -4.41], "HSE06+rVV10": [-5.03, -4.32]}}, "top_of_the_path": {"height_A": -2.73, "nearest_neighbours_A": {"Te": [2.58, 2.59, 2.61], "Mo": [3.21]}, "guest_hirshfeld_moment_muB": 2.26, "guest_bader_charge_e": 0.85, "largest_move_of_a_sheet_atom_A": 0.53, "cell_moment_muB": {"r²SCAN+rVV10": 5.0, "HSE06+rVV10": 3.0, "rev-vdW-DF2": 5.0, "RPBE": 5.0}, "about_the_moments": "On the finer k-mesh r²SCAN+rVV10 gives the cell 3.0 μB, so these moments, and the splitting of any levels, come partly from the coarser one.", "highest_filled_and_lowest_empty_level_from_the_upper_vacuum_eV": {"r²SCAN+rVV10": [-4.52, -4.07], "HSE06+rVV10": [-4.86, -4.07]}, "energy_of_bending_the_sheet_alone_eV": 1.57}, "path": {"about": "From above to below, in r²SCAN+rVV10, without the finer mesh. Energies count from the landing from above, and the images' include the smearing's entropy.", "steps": [{"minimum_eV": 0.0, "height_A": 2.5, "nearest_neighbours_A": {"O": [2.0], "Mo": [2.64, 3.19], "Te": [2.69, 2.92, 3.01]}}, {"hop": "climbed", "top_eV": 0.0, "images_height_A": [2.5, 2.51, 2.27, 1.79, 1.27, 1.05, 0.82, 0.33, 0.05], "images_eV": [0.0, 0.0, -0.29, -0.51, -1.1, -1.4, -1.69, -1.99, -2.19], "images_cell_moment_muB": [3.0, 3.0, 3.0, 1.0, 1.0, 1.0, 1.0, 1.0, 1.0]}, {"minimum_eV": -2.19, "height_A": 0.05, "nearest_neighbours_A": {"O": [2.22], "Mo": [2.6, 2.7, 2.74], "Te": [2.72, 2.76, 2.87, 2.93, 2.95]}}, {"hop": "climbed", "top_eV": -1.35, "images_height_A": [0.05, -0.1, -0.25, -0.36, -0.4], "images_eV": [-2.19, -1.9, -1.35, -1.45, -1.5], "images_cell_moment_muB": [1.0, 1.0, 1.0, 1.0, 1.0]}, {"minimum_eV": -1.5, "height_A": -0.4, "nearest_neighbours_A": {"O": [2.23], "Mo": [2.58, 2.6, 2.73], "Te": [2.74, 2.75, 2.84, 2.94, 3.07]}}, {"hop": "climbed", "top_eV": 1.92, "images_height_A": [-0.4, -0.71, -1.0, -1.44, -1.74, -2.22, -2.73, -3.32, -3.74], "images_eV": [-1.5, -1.02, -0.73, -0.27, 0.53, 1.69, 1.92, 1.77, 1.44], "images_cell_moment_muB": [1.0, 1.0, 1.0, 1.0, 1.0, 3.0, 5.0, 5.0, 5.0]}, {"minimum_eV": 1.44, "height_A": -3.74, "nearest_neighbours_A": {"Te": [2.73, 2.88, 2.9]}}], "crosses_this_far_from_the_axis_A": 1.8}, "structures": {"about": "Cartesian positions in Å, from r²SCAN+rVV10, of the guest and of 24 of the sheet's atoms about its way.", "cell": [[15.928, 3.065, 0.0], [-10.619, 12.261, 0.0], [0.0, 0.0, 18.0]], "empty": ["Mo -1.58 0.92 -0.10", "O 0.00 0.00 0.85", "Te 0.00 0.00 -2.14", "Te -1.72 2.95 1.76", "Te -1.78 3.04 -1.80", "Mo 3.52 -2.03 -0.02", "Te 5.27 -3.05 1.81", "Te 5.31 -3.07 -1.79", "Mo 1.58 0.91 -0.10", "Te 3.41 0.01 1.76", "Te 3.52 0.02 -1.80", "Mo 0.00 4.06 -0.02", "Te 1.72 2.94 1.76", "Te 1.78 3.03 -1.80", "Mo 5.28 1.04 0.02", "Mo -3.52 -2.03 -0.02", "Te -1.69 -2.96 1.76", "Te -1.75 -3.06 -1.80", "Te -3.40 0.02 1.76", "Te -3.52 0.02 -1.80", "Mo 1.74 -5.09 0.02", "Mo 0.00 -1.82 -0.10", "Te 1.69 -2.96 1.76", "Te 1.74 -3.06 -1.80"], "landing_from_above": ["Nb 1.07 -0.09 2.34", "Mo -1.77 1.01 -0.18", "O -0.18 0.06 0.79", "Te -0.07 0.01 -2.14", "Te -1.78 2.96 1.75", "Te -1.80 3.09 -1.88", "Mo 3.59 -2.02 0.02", "Te 5.34 -3.07 1.83", "Te 5.32 -3.07 -1.79", "Mo 1.61 0.70 -0.12", "Te 3.73 -0.03 1.89", "Te 3.60 0.00 -1.81", "Mo -0.07 4.05 -0.02", "Te 1.67 2.81 1.77", "Te 1.80 2.97 -1.72", "Mo 5.39 1.09 0.00", "Mo -3.53 -2.02 -0.05", "Te -1.74 -2.95 1.77", "Te -1.75 -3.09 -1.80", "Te -3.47 0.03 1.72", "Te -3.60 0.01 -1.87", "Mo 1.73 -5.05 0.05", "Mo -0.06 -1.83 -0.08", "Te 1.73 -2.89 1.84", "Te 1.75 -3.01 -1.75"], "landing_from_below": ["Nb 1.96 -1.39 -3.84", "Mo -1.59 0.94 -0.06", "O -0.01 0.02 0.82", "Te 0.01 -0.01 -2.25", "Te -1.72 2.97 1.78", "Te -1.79 3.04 -1.80", "Mo 3.56 -2.02 -0.01", "Te 5.28 -3.04 1.82", "Te 5.32 -3.07 -1.80", "Mo 1.58 0.91 -0.14", "Te 3.40 0.03 1.76", "Te 3.53 0.03 -1.85", "Mo 0.00 4.07 -0.03", "Te 1.71 2.93 1.73", "Te 1.78 3.05 -1.81", "Mo 5.29 1.05 0.04", "Mo -3.52 -2.04 -0.01", "Te -1.70 -2.96 1.77", "Te -1.76 -3.05 -1.81", "Te -3.41 0.02 1.78", "Te -3.52 0.03 -1.77", "Mo 1.74 -5.15 0.01", "Mo -0.04 -1.81 -0.10", "Te 1.69 -2.97 1.73", "Te 1.73 -3.07 -1.71"], "deepest_minimum": ["Nb 1.77 -0.51 -0.05", "Mo -1.98 0.65 -0.14", "O -0.22 -0.07 0.83", "Te -0.11 -0.07 -2.18", "Te -1.62 2.88 1.65", "Te -1.70 2.99 -1.75", "Mo 3.91 -2.16 0.02", "Te 5.45 -3.17 1.93", "Te 5.47 -3.19 -1.85", "Mo 0.27 1.78 -0.17", "Te 3.69 -0.07 1.88", "Te 3.76 -0.09 -1.86", "Mo 0.12 4.41 -0.01", "Te 1.79 3.00 1.71", "Te 1.82 3.21 -1.84", "Mo 5.41 1.04 0.04", "Mo -3.60 -2.08 -0.04", "Te -1.83 -3.01 1.85", "Te -1.89 -3.15 -1.93", "Te -3.56 -0.09 1.85", "Te -3.73 -0.10 -1.96", "Mo 1.78 -5.07 0.05", "Mo -0.36 -2.00 -0.11", "Te 1.71 -2.86 1.69", "Te 1.78 -2.96 -1.68"], "top_of_the_path": ["Nb 1.88 -1.00 -2.96", "Mo -1.68 0.92 -0.11", "O -0.08 -0.05 0.73", "Te -0.40 0.15 -2.45", "Te -1.71 2.94 1.76", "Te -1.84 3.09 -1.78", "Mo 3.53 -2.04 -0.19", "Te 5.21 -2.98 1.75", "Te 5.38 -3.09 -1.85", "Mo 1.43 0.79 -0.34", "Te 3.40 0.05 1.55", "Te 3.81 0.24 -1.77", "Mo -0.01 4.06 -0.04", "Te 1.74 2.82 1.61", "Te 1.82 3.08 -1.82", "Mo 5.51 1.15 0.08", "Mo -3.53 -2.04 -0.02", "Te -1.63 -2.94 1.68", "Te -1.82 -3.12 -1.86", "Te -3.40 0.00 1.79", "Te -3.64 0.03 -1.76", "Mo 1.72 -5.20 0.05", "Mo -0.05 -1.81 -0.29", "Te 1.67 -2.92 1.59", "Te 1.72 -3.36 -1.90"]}, "notes_on_the_results": {"doubts": ["The top is a crossing of two electronic states, and not a smooth saddle. Other functionals would put that crossing elsewhere, so their single points there are probably too low."]}, "run_times": ["relaxation with r²SCAN+rVV10 in our DFT code (3 atoms): 9 s on 8 vCPUs (AMD EPYC).", "starting structures, relaxed by the learned potential PET-MAD-S 1.6 (63 atoms): 37 s on 4 vCPUs (AMD EPYC).", "r²SCAN+rVV10 relaxations in our DFT code, with searches for lower electronic states, 15 runs (63 to 64 atoms): 151 to 3,050 s each on 16 vCPUs (AMD EPYC, AMD EPYC 9755, Intel Xeon).", "a search for resting places and paths, by the learned potential PET-MAD-S 1.6 (64 atoms): 1,004 s on 8 vCPUs (AMD EPYC).", "r²SCAN+rVV10 climbing elastic band in our DFT code, with a search for lower electronic states at its top, 3 runs (64 atoms): 3,438 to 4,522 s each on 16 vCPUs (AMD EPYC, Intel Xeon).", "single points in our DFT code, with searches for lower electronic states, by r²SCAN+rVV10, rev-vdW-DF2, RPBE, 6 runs (1 to 64 atoms): 75 to 2,466 s each on 16 vCPUs (AMD EPYC, AMD EPYC 9755).", "HSE06+rVV10 single point in our DFT code, started from r²SCAN+rVV10's, with searches for lower electronic states, 5 runs (1 to 64 atoms): 41 to 183 s each on one H100.", "single points in our DFT code, with searches for lower electronic states, by r²SCAN+rVV10 (63 atoms): 563 s on 16 vCPUs (AMD EPYC 9755).", "HSE06+rVV10 single point in our DFT code, started from r²SCAN+rVV10's, with searches for lower electronic states (63 atoms): 50 s on one H200.", "r²SCAN+rVV10 relaxation of the solid metal in our DFT code (1 atoms): 9 s on 8 vCPUs (AMD EPYC)."]}